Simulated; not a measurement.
{"formula": "NbBr5", "space_group": "P-1", "property": "an insulator's gap by self-consistent GW, with excitons in the screening", "method": {"name": "QSGW with the vertex, starting from the crystal as relaxed in r²SCAN+rVV10", "program": "VASP 6.6.1; our DFT code", "as_run": ["QSGW with the vertex, by VASP on top of our DFT code's G₀W₀, on the structure that r²SCAN+rVV10 relaxed in our DFT code, without spin–orbit coupling or phonons. Starting from HSE06, the levels and orbitals are iterated in both G and the screening, first plainly and then with the attraction between electrons and holes in the screening."], "by_quantity": ["band gap, least direct gap: QSGW with the vertex"], "in_general": "Quasiparticle self-consistent GW, with a vertex that adds the attraction between electrons and holes to its screening, and so removes most of plain QSGW's excess. A like method missed measured gaps by 0.3 eV on average over 101 crystals (Großmann and colleagues, 2025). Spin–orbit coupling and phonons, which both narrow gaps, are left out. Our DFT code calculates the first step and VASP the further cycles. Our own scripts extrapolate the first step in plane waves and k-points, add the cycles' change, corrected for their coarse mesh, and interpolate onto denser bands."}, "notes": ["QSGW with the vertex, by VASP on top of our DFT code's G₀W₀, on the structure that r²SCAN+rVV10 relaxed in our DFT code, without spin–orbit coupling or phonons. Starting from HSE06, the levels and orbitals are iterated in both G and the screening, first plainly and then with the attraction between electrons and holes in the screening.", "The attraction between electrons and holes makes the electrons screen more strongly, and that is what narrows the gap."], "values": {"band_gap_by_QSGW_with_the_vertex_in_eV": 3.26, "least_direct_gap_by_QSGW_with_the_vertex_in_eV": 3.34}, "structure": {"cell": {"a": 6.485, "b": 7.067, "c": 9.614, "alpha": 108.93, "beta": 90.89, "gamma": 116.15}, "sites": [["Nb", "2i", 0.1073, 0.2225, 0.2236], ["Br", "2i", 0.0763, 0.8139, 0.5621], ["Br", "2i", 0.1236, 0.6156, 0.8516], ["Br", "2i", 0.2479, 0.1873, 0.9547], ["Br", "2i", 0.3105, 0.0051, 0.2484], ["Br", "2i", 0.4559, 0.5861, 0.3348]], "relaxed_in": "r²SCAN+rVV10", "starting_structure": "a measured one from the Crystallography Open Database"}, "notes_on_the_results": {"notes": ["Band gap by QSGW with the vertex: 3.26 eV, indirect, from a point near k = (0.13, −0.09, 0) to a point near k = (0.28, 0.19, −0.35). The least direct gap is 3.34 eV, at a point near k = (−0.18, 0.09, 0.05). Here k is in the reciprocal axes of the conventional cell.", "Between the two edge states HSE06 gives a gap of 2.40 eV, one step of GW from it gives 3.24, QSGW gives 3.57 and QSGW with the vertex gives 3.26."], "on_the_method": {"caveats": ["The vertex's step is from 4 k-points, with 40 filled bands and 62 empty ones. The numerical error is about ±0.28 eV, its largest part from the wide broadening with which the cycles were run."], "uncertainty_of_the_calculation": {"band gap": "0.28 eV"}}}, "run_times": {"this_calculation": ["Our DFT code, G₀W₀@HSE06 quasiparticle energies with their ground state (12 atoms, 8 k-points, 883 bands, 100 eV screening cutoff): 1.8 min on 4 vCPUs (AMD EPYC).", "Our DFT code, G₀W₀@HSE06 quasiparticle energies with their ground state (12 atoms, 18 k-points, 883 bands, 100 eV screening cutoff): 43 s on 16 vCPUs (AMD EPYC).", "Our DFT code, G₀W₀@r²SCAN quasiparticle energies with their ground state, 2 runs (12 atoms, 4 k-points): 25 s (883 bands, 100 eV screening cutoff) and 55 s (996 bands, 105 eV screening cutoff) on 4 vCPUs (AMD EPYC).", "Our DFT code, G₀W₀@r²SCAN quasiparticle energies with their ground state (12 atoms, 4 k-points, 1,867 bands, 165 eV screening cutoff): 49 s on 16 vCPUs (Intel Xeon).", "Our DFT code, G₀W₀@r²SCAN quasiparticle energies with their ground state (12 atoms, 4 k-points, 3,597 bands, 260 eV screening cutoff): 78 s on 60 vCPUs (AMD EPYC).", "Our DFT code, r²SCAN+rVV10 single point with band energies (12 atoms, 32 k-points, bands at 10 k-points): 8 s on 4 vCPUs (AMD EPYC)."]}}